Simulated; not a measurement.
{"formula": "SrNpF6", "space_group": "Fm-3m", "property": "magnetic ground state among collinear orders", "method": {"name": "r²SCAN+U (U = 1 eV on Np)", "program": "dft", "known_error": "Our tests don't give its error for the magnetic order of a compound of Np or Pu, and it can choose the wrong order, or give one to a crystal that really has none."}, "notes": ["The moments are spins alone, and a site's is that within a sphere whose radius is about 0.4 of its atom's shortest bond.", "The values with spin–orbit coupling rest on a further run, with no atom moved and the spins started along c. All the others leave it out. A small change in an actinide's spin doesn't show that the coupling matters little.", "The moments on neptunium are the spins alone, without the orbital moment, which opposes the spin and is usually as large or larger. The real moments on neptunium, and their order, may be quite different, or they may vanish.", "With spin–orbit coupling a gap in r²SCAN+U is usually too narrow, so it needn't be nearer the real one than the gap without."], "caution": "Some of these results are doubtful; see the notes after them.", "values": {"magnetic_order": "ferromagnetic", "kind_of_order_is_decided_in_this_method": false, "net_moment_μB_per_formula_unit": 3.0, "magnetisation_T": 0.18, "site_moments_μB": {"Np": 2.58}, "with_spin_orbit": {"sizes_of_spin_moments_μB": {"Np": 2.46}, "net_spin_moment_μB_per_formula_unit": 2.88}, "without_it_on_the_same_k_points": {"sizes_of_spin_moments_μB": {"Np": 2.58}, "net_spin_moment_μB_per_formula_unit": 3.0}, "list_of_orders": [{"order": "spins opposed in 2/3 of the Np–Np pairs at 6.49 Å", "energy_meV_per_magnetic_atom": -0.2}, {"order": "spins opposed in half of the Np–Np pairs at 6.49 Å", "energy_meV_per_magnetic_atom": 0.0}, {"order": "parallel spins", "energy_meV_per_magnetic_atom": 0}, {"order": "no moments", "energy_meV_per_magnetic_atom": 3020}]}, "structure": {"cell": {"a": 9.178}, "sites": [["Sr", "4a", 0, 0, 0], ["Np", "4b", 0.5, 0.5, 0.5], ["F", "24e", 0.2631, 0, 0]], "relaxed_in": "r²SCAN+U (U = 1 eV on Np)", "starting_structure": "a calculated one from the Open Quantum Materials Database"}, "ground_state": {"method": "r²SCAN+U", "program": "dft", "energy_above_hull_meV_per_atom": 93}, "notes_on_the_results": {"notes": ["By their coarse meshes of k-points, the list's energies can be several meV off.", "The lowest orders that were compared lie within 1 meV per magnetic atom of each other, so in this method the crystal would order only below about 10 K, if at all, unless other pairs of spins couple more strongly.", "The crystal lies 93 meV per atom above another structure of this formula, one from our own calculations in space group P2_1/m.", "The magnetic order is undecided, since the lowest states are too close to rank with confidence. One of them has opposed spins and no net moment, and the values are for another.", "This is the lowest state found from four collinear starts. The list's distances and energies, per Np, are from rougher runs with fewer k-points, on the structure relaxed from parallel spins. With the full k-points, and relaxed only where that promised a gain, the best other state lies within 0.1 meV per Np of it. In the list, the state at +3020 is a metal.", "The electrons with a U may settle in several states, and this is the lowest that a search found in this cell. A run that starts from free atoms' orbitals, with high parallel spins, ends instead in a metal. That lies 164 meV per atom above the lowest state that a search of the orbitals finds, with both on a starting guess that a learned potential had relaxed and DFT hadn't."]}}